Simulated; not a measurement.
{"formula": "KH2SeI", "space_group": "Pmma", "property": "spin–orbit splittings at the band edges", "method": {"name": "r²SCAN with spin–orbit coupling", "program": "dft", "known_error": "In our tests on 11 semiconductors with no atom heavier than tellurium, r²SCAN's split-off energies were typically 5% under the measured ones (in Carrier and Wei, arXiv:cond-mat/0403409), while its gaps are usually too narrow, and its spin splittings have had only one test against measurement (Sakano et al., arXiv:1205.3005)."}, "notes": ["The bands, and so the gap, were made self-consistent with spin–orbit coupling, with no atom moved.", "The crystal has an inversion, which with time reversal keeps every level twofold, so no band's spins are split.", "The remaining notes are on the crystal's structure and ground state.", "The gap in r²SCAN+rVV10 is typically 20 to 30% too narrow, by our tests.", "With spin–orbit coupling a gap in r²SCAN+rVV10 is usually too narrow, so it needn't be nearer the real one than the gap without."], "values": {"r²SCAN_gap_without_the_coupling_eV": 4.2, "r²SCAN_gap_with_the_coupling_eV": 4.02, "valence_top_at": "Γ", "conduction_bottom_at": "Γ", "valence_spin_splitting_meV": 0, "valence_spin_splitting_coefficient_α_eV_Å": 0, "conduction_spin_splitting_meV": 0, "conduction_spin_splitting_coefficient_α_eV_Å": 0}, "structure": {"cell": {"a": 9.48, "b": 4.925, "c": 6.567}, "sites": [["K", "2a", 0, 0, 0], ["H", "4k", 0.25, 0.2138, 0.468], ["Se", "2e", 0.25, 0, 0.626], ["I", "2f", 0.25, 0.5, 0.1005]], "relaxed_in": "r²SCAN+rVV10", "starting_structure": "a calculated one, made by putting other elements into a structure from the Materials Project or the Crystallography Open Database and relaxing it with the learned potential PET-OMat"}, "ground_state": {"method": "r²SCAN+rVV10", "program": "dft", "energy_above_hull_meV_per_atom": 42, "magnetic_order": "none"}, "notes_on_the_results": {"notes": ["Without the coupling, neither edge is a threefold level that lies clear of the other bands, so no split-off energy is given."]}, "run_times": {"this_property": ["r²SCAN single point, 2 runs (10 atoms): 4 s (36 k-points) and 10 s (120 k-points) on 4 vCPUs.", "r²SCAN single point with band energies (10 atoms, 36 k-points, bands at 73 k-points): 4 s on 16 vCPUs (AMD EPYC).", "r²SCAN single point with band energies, 2 runs (10 atoms, 36 k-points): 5 s (bands at 15 k-points) and 5 s (bands at 7 k-points) on 4 vCPUs (AMD EPYC).", "r²SCAN+SOC single point with band energies (10 atoms, 36 k-points, with a search for the band edges over many further k-points): 6 s on 16 vCPUs (AMD EPYC).", "Together these used 4.3 vCPU-minutes."]}}